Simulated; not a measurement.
{"formula": "GaSe2", "space_group": "P-1", "property": "Bader charges", "method": {"name": "r²SCAN+rVV10, with Bader's analysis of the density", "program": "our DFT code", "known_error": "In our tests on over 100 crystals, our DFT code's and VASP's mean charges of an element differed by 0.01 e in the median, and by about 0.3 e at most, in perchlorates, where our DFT code's match a calculation with all the electrons."}, "notes": ["Sites are numbered by element in the order of the structure's list, and are given only where an element's atoms differ by 0.05 e or more.", "A Bader charge is not an oxidation state: in a salt it's usually smaller, and in an alloy it also counts how the atoms share the space.", "Our own script averages the atoms' charges, and gives any maximum of the density on a bond between two like atoms of a non-metal or metalloid to those atoms."], "caution": "The crystal's structure or ground state is in some doubt; see the notes after the results.", "structure": {"cell": {"a": 3.841, "b": 6.063, "c": 6.974, "alpha": 71.7, "beta": 86.9, "gamma": 84.01}, "sites": [["Ga", "2i", 0.2142, 0.1359, 0.1177], ["Se", "2i", 0.0925, 0.1928, 0.4316], ["Se", "2i", 0.2927, 0.7246, 0.1118]], "relaxed_in": "r²SCAN+rVV10", "starting_structure": "a calculated one from the Alexandria database"}, "values": {"mean_charges_e": {"Ga": 1.06, "Se": -0.53}, "charges_of_unlike_sites_e": {"Se1": -0.34, "Se2": -0.72}, "mean_basin_volumes_Å3": {"Ga": 14.1, "Se": 31.3}}, "ground_state": {"method": "r²SCAN+rVV10", "program": "our DFT code", "energy_above_hull_meV_per_atom": 99, "magnetic_order": "none"}, "notes_on_the_results": {"notes": ["The remaining notes are on the crystal's structure and ground state.", "At its size, the gap in r²SCAN+rVV10 is typically 20 to 40% too narrow, by our tests, and can be under half the real one."]}, "run_times": {"this_property": ["Our DFT code, r²SCAN+rVV10 single point with Bader charges (6 atoms, 288 k-points): 11 s on 16 vCPUs (AMD EPYC)."]}}